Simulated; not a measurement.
{"formula": "CaCuBi", "space_group": "P6_3/mmc", "property": "Seebeck coefficient against doping and temperature", "of": {"carriers": "holes"}, "method": {"name": "Boltzmann equation at a constant relaxation time, on r²SCAN's bands with spin–orbit coupling and without rVV10", "program": "The DFT code and BoltzTraP2 26.3.1", "known_error": "In our tests on six undoped semimetals at 300 K, it had the wrong sign in four, and missed the measured coefficients by 9 to 177 μV/K. In later tests with the DFT code on ScAs and WSi₂, whose bands overlap by over 1 eV, it had the right signs, and missed their small coefficients by up to 7 μV/K. Our only test on a doped crystal whose bands overlap by over 0.1 eV in r²SCAN was Cu₃SbSe₄, which is really a semiconductor, and there it missed measured coefficients by up to 340 μV/K. Our checks add no k-points between the lines that a note describes, so a value can occasionally be off by several times what they show, above all where many bands cross near an edge, as in a supercell."}, "notes": ["Each mass is that of one parabolic band with as many holes and the same conductivity or Seebeck coefficient. Those are of the holes alone, and count the undoped crystal's own among them.", "The values without an axis are for grains of all orientations side by side.", "While one sign of carrier conducts, the coefficient depends on how the relaxation time changes with energy, and not on its length. The second set of values has scattering in proportion to the density of states, which in doped crystals missed measurements by more, nearly always falling short, and sometimes had the wrong sign. Among undoped semimetals it had the measured sign in CoSi, NbP, NbAs, TaAs and ScAs, but on r²SCAN's bands not in Fe₂VAl.", "Doping only moves the Fermi level in the static crystal's bands, which is crude at 10²¹ per cm³. Phonon drag and polarons are left out, and whether the crystal can be so doped or so heated isn't calculated."], "caution": "Some of these results are doubtful; see the notes after them.", "values": {"net_doping_per_cm3": [1e+18, 1e+19, 1e+20, 1e+21], "seebeck_coefficient_microvolt_per_K": {"300 K": [-39, -38, -10, null], "600 K": [-51, -48, -14, null], "900 K": [-51, -48, -18, null]}, "seebeck_coefficient_with_scattering_by_density_of_states_microvolt_per_K": {"300 K": [50, 54, 60, null], "600 K": [66, 65, 51, null], "900 K": [58, 57, 45, null]}, "seebeck_coefficient_by_axis_microvolt_per_K": {"a": {"300 K": [-41, -40, -12, null], "600 K": [-53, -50, -17, null], "900 K": [-50, -47, -19, null]}, "c": {"300 K": [-19, -17, 10, null], "600 K": [-30, -27, 12, null], "900 K": [-59, -54, -12, null]}}, "conductivity_over_relaxation_time_1e18_per_ohm_m_s": {"300 K": [22, 22, 18, null], "600 K": [24, 24, 22, null], "900 K": [28, 28, 27, null]}, "conductivity_over_relaxation_time_by_axis_1e18_per_ohm_m_s": {"a": {"300 K": [30, 30, 25, null], "600 K": [33, 33, 30, null], "900 K": [38, 37, 36, null]}, "c": {"300 K": [5.6, 5.5, 5.4, null], "600 K": [6.6, 6.6, 6.7, null], "900 K": [8.8, 8.8, 8.8, null]}}, "undoped_seebeck_coefficient_microvolt_per_K": {"300 K": -39, "600 K": -51, "900 K": -51}, "undoped_seebeck_coefficient_with_scattering_by_density_of_states_microvolt_per_K": {"300 K": 50, "600 K": 66, "900 K": 58}, "undoped_seebeck_coefficient_by_axis_microvolt_per_K": {"a": {"300 K": -41, "600 K": -53, "900 K": -50}, "c": {"300 K": -19, "600 K": -31, "900 K": -59}}, "undoped_conductivity_over_relaxation_time_1e18_per_ohm_m_s": {"300 K": 22, "600 K": 24, "900 K": 28}, "undoped_conductivity_over_relaxation_time_by_axis_1e18_per_ohm_m_s": {"a": {"300 K": 30, "600 K": 33, "900 K": 38}, "c": {"300 K": 5.6, "600 K": 6.6, "900 K": 8.8}}, "undoped_carriers_of_each_sign_per_cm3": {"300 K": 9.7e+19, "600 K": 1.2e+20, "900 K": 1.6e+20}, "fermi_level_below_the_valence_band_top_eV": {"300 K": [0.33, 0.33, 0.38, null], "600 K": [0.36, 0.36, 0.41, null], "900 K": [0.4, 0.4, 0.45, null]}, "conductivity_mass_in_electron_masses": {"300 K": [0.21, 0.21, 0.22, null], "600 K": [0.22, 0.22, 0.24, null], "900 K": [0.25, 0.25, 0.26, null]}, "seebeck_mass_in_electron_masses": {"300 K": [0.19, 0.19, 0.21, null], "600 K": [0.21, 0.21, 0.23, null], "900 K": [0.24, 0.24, 0.25, null]}, "highest_power_factor_over_relaxation_time_1e10_W_per_m_K2_s": {"300 K": 1.1, "600 K": 4.2, "900 K": 8.7}, "doping_at_that_power_factor_per_cm3": {"300 K": 3e+20, "600 K": 5e+20, "900 K": 8e+20}, "seebeck_coefficient_at_that_power_factor_microvolt_per_K": {"300 K": 20, "600 K": 32, "900 K": 40}, "overlap_of_these_bands_eV": 0.39}, "structure": {"cell": {"a": 4.538, "c": 8.198}, "sites": [["Ca", "2a", 0, 0, 0], ["Cu", "2c", "1/3", "2/3", 0.25], ["Bi", "2d", "1/3", "2/3", 0.75]], "relaxed_in": "r²SCAN+rVV10", "starting_structure": "a calculated one from the Materials Project"}, "ground_state": {"method": "r²SCAN+rVV10", "program": "dft", "energy_above_hull_meV_per_atom": 53, "magnetic_order": "none"}, "notes_on_the_results": {"notes": ["The undoped crystal's own electrons and holes change the coefficient by 10 μV/K or more up to 10²⁰ per cm³ at 300 K, up to 10²⁰ at 600 K and up to 10²⁰ at 900 K, and the second set's often at heavier doping and lower temperature too. Those values, of which some even have their sign reversed, hang on the overlap, and on giving electrons and holes the same relaxation time. r²SCAN can close a real gap.", "The bands have an overlap of 0.39 eV, against an overlap of 0.15 eV without spin–orbit coupling. A narrow gap or an overlap can change much with the method, and these results with it.", "Within 0.3 eV of their top, the valence bands have maxima at a point near k = (0.01, 0, 0.15) (2 valleys). Here k is in the reciprocal axes of the conventional cell. Valleys with a barrier of under 15 meV between them count as one. Where two bands cross, the interpolation can make the crossing look like a valley.", "The sums count the calculated bands' states within 1.2 eV of the band edges, with BoltzTraP2's limit on the Fermi function's argument (fd._FD_XMAX) set to 60. For the second set, our script finds the mean squared velocity at each energy in bins of 0.005 meV, on up to eight randomly shifted k-meshes.", "BoltzTraP2 interpolated the bands from 2,472 k-points that symmetry leaves distinct, and misses further points near the edges by about 1 meV. The crystal's lattice planes lie up to 8.2 Å apart, so each k-point near a band edge was put on a line of 20 across the zone, at right angles to those planes. As a check, the sums were repeated with lines of half as many, and with a Fourier series that is smoother from one line to the next, and on a coarser mesh of the interpolated bands, each time with other random shifts. That changes the given tables of Seebeck coefficients and conductivities by 1% or less, with a coefficient's size taken as at least 86 μV/K and at most 500.", "If the real crystal has a gap, even HSE06 may leave it too narrow or closed, since the structure was relaxed without one, which can move the bonds that set it.", "The undoped values hang on the overlap, and the coefficient above all on the assumption that electrons and holes have the same relaxation time. At 300, 600 and 900 K the two sets disagree even in its sign, so the bands alone don't settle it.", "A null Seebeck coefficient at one doping is where the Fermi level would lie over 0.5 eV beyond the overlap, which wasn't calculated.", "The highest power factor is sought among the dopings of 10¹⁷ to 10²¹ per cm³ that give the coefficient the carriers' own sign, and leave the Fermi level within 0.5 eV of the overlap. At 300, 600 and 900 K its coefficient is under 100 μV/K in size, so the carriers' own conduction of heat would leave a poor thermoelectric.", "The remaining notes are on the crystal's structure and ground state.", "The ground state's bands, in r²SCAN+rVV10, touch or overlap only slightly, and that functional can close a real gap.", "Spin–orbit coupling takes the ground state's density of states at the Fermi level from 0.03 to 0.06 per eV per atom."]}, "run_times": {"this_property": ["r²SCAN single point, 2 runs (6 atoms): 5 s (75 k-points) and 20 s (726 k-points) on 4 vCPUs (AMD EPYC).", "r²SCAN single point with band energies, 2 runs (6 atoms, 405 k-points): 17 s (bands at 18 k-points) and 36 s (bands at 147 k-points) on 4 vCPUs (AMD EPYC).", "r²SCAN single point with band energies (6 atoms, 405 k-points, bands at 416 k-points): 10 s on 16 vCPUs (AMD EPYC).", "r²SCAN+SOC single point with band energies, 4 runs (6 atoms, 405 k-points): from 12 s (bands at 30 k-points) to 36 s (bands at 246 k-points) on 16 vCPUs (AMD EPYC), summing to 1.8 min.", "r²SCAN+SOC single point with band energies, 8 runs (6 atoms, 405 k-points): from 3.0 min to 4.2 min (both of those: bands at 238 k-points) on 4 vCPUs (Intel Xeon), summing to 26 min.", "BoltzTraP2, band interpolation and Boltzmann transport, 4 runs (6 atoms, 9 bands): from 71 s to 2.8 min (both of those: 2,472 irreducible k-points) on 4 vCPUs (AMD EPYC), summing to 8.6 min.", "BoltzTraP2, band interpolation and search for valleys (6 atoms, 9 bands, 575 irreducible k-points): 23 s on 4 vCPUs (AMD EPYC).", "Together these used 3.0 vCPU-hours."]}}